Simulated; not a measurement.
{"formula": "TlUOsO6", "space_group": "Imma", "property": "refractive index and optical absorption", "method": {"name": "r²SCAN by independent particles, moved to HSE06's gap, without excitons, local fields, phonons or spin–orbit coupling", "program": "dft", "known_error": "We have no test on magnets, and in our tests on 54 other crystals with direct gaps over 1.2 eV, it missed the refractive index measured below the gap by 3% on average."}, "notes": ["Spin–orbit coupling, which is left out, may change the gap and this spectrum.", "The onsets share the error of HSE06's gap. In our one test on a magnet of a 4d or 5d metal HSE06's gap was about 2 eV wider than the measured one, and in 44 magnetic insulators of 3d metals it missed by 0.7 eV on average.", "The remaining notes are on the crystal's structure and ground state.", "The ground state's band edges weren't searched for again with spin–orbit coupling, so its gap with that may be too wide. The ground state's two gaps alone don't show whether spin–orbit coupling has inverted the bands.", "With spin–orbit coupling a gap in r²SCAN is usually too narrow, unless the bands are inverted, so it needn't be nearer the real one than the gap without.", "The magnetic orders were compared without spin–orbit coupling, which is strong on Os, and can change which is lowest.", "r²SCAN can choose the wrong magnetic order, or give one to a crystal that really has none."], "caution": "Some of these results are doubtful; see the notes after them.", "structure": {"cell": {"a": 7.283, "b": 7.848, "c": 10.587}, "sites": [["Tl", "4e", 0, 0.25, 0.5571], ["U", "4a", 0, 0, 0], ["Os", "4c", 0.25, 0.25, 0.25], ["O", "4e", 0, 0.25, 0.2956], ["O", "4e", 0, 0.25, 0.9277], ["O", "16j", 0.207, 0.0761, 0.1221]], "relaxed_in": "r²SCAN", "starting_structure": "a calculated one from the Alexandria database"}, "values": {"refractive_index_at_long_wavelengths": 2.62, "electronic_permittivity": 6.93, "refractive_index_at_589_nm": 3.54, "refractive_index_at_589_nm_by_polarisation": {"along a": 4.94, "along b": 2.8, "along c": 2.88}, "birefringence_at_long_wavelengths": 0.598, "birefringence_at_589_nm": 2.138, "abbe_number": null, "onset_of_direct_absorption_at_1_per_μm_eV": 1.96, "onset_above_band_gap_eV": 0.25, "onset_of_direct_absorption_at_10_per_μm_eV": 2.18, "direct_absorption_at_589_nm_per_μm": 4.3, "efficiency_of_an_ideal_solar_cell_0.5_μm_thick_by_direct_absorption_percent": 21.7}, "ground_state": {"method": "r²SCAN", "program": "dft", "energy_above_hull_meV_per_atom": 34, "magnetic_order": "antiferromagnetic"}, "notes_on_the_results": {"notes": ["Every transition is moved up by 1.14 eV, which makes the least direct gap 1.72 eV, as in HSE06. That is also its band gap.", "The transition across r²SCAN's least direct gap is forbidden or nearly so: its Kane energy 2|p|²/m is under 0.01 eV. The first transition at that point whose mean Kane energy is 1 eV or more lies 0.67 eV higher.", "Some polarisation reaches 1 per μm at 1.92 eV, and at 2.10 eV all of them do, a spread of 0.17 eV. By axis, it is first reached at 1.94 eV along a, 1.99 eV along b and 2.00 eV along c.", "Up to 9 eV, the mean ε₂, smoothed by 0.1 eV, has peaks of 11 at 2.4 eV, 6.0 at 4.5 eV and 5.3 at 7.7 eV.", "Light of 589 nm lies above the direct gap, so the index there is the real part of a complex one, which we haven't tested and which can change fast with the wavelength. The mean index doesn't rise from 656 nm to 486, where it is 3.15 and 2.77, so it has no Abbe number.", "The mean indices, the absorption, its onsets and the efficiency are from n and k averaged over the three principal polarisations, whose permittivities are the eigenvalues of the complex tensor. The electronic permittivity is the mean of those eigenvalues in the static limit, and so needn't be the mean index squared. At 589 nm the three polarisations have indices of 2.81, 2.87 and 4.94, and coefficients 4πk/λ of 1.3, 2.9 and 8.8 per μm. Where the polarisations differ much, a real film or powder can be far from their mean, depending on its grains' size and orientation.", "Sunlight (AM1.5G) offers 22.0 mA/cm² above the band gap of 1.72 eV, of which a film 500 nm thick on a mirror, with no reflection at its front, absorbs 16.7. With only the radiative loss of a perfect absorber with that gap, a film's efficiency would be 21.7%. That is as uncertain as the absorption near the edge.", "The shift exceeds the gap that it corrects, so the strength of the absorption near the edge is uncertain. Where that absorption is strong, the index is uncertain too, even at long wavelengths. In a magnet one shift for all transitions is crude, and those within an ion's own shell, which colour many such crystals, are missing. Its magnetic order, with its orbitals, has less symmetry than the given structure, and so adds to any difference between polarisations. Domains, or warmth, would average that part out. With Tl and uranium, spin–orbit coupling could lower the edge by anything from almost nothing to about 1.2 eV, and no value from this spectrum is corrected for that. If p, d or f levels of Tl, uranium and Os form a band edge, spin–orbit coupling mixes them, which can brighten a weak or forbidden transition, though not one that parity forbids, and can shrink the spread between polarisations. r²SCAN misplaces the f levels of uranium, so the transitions from or to them are unreliable.", "The order of its spins splits polarisations that the given structure makes alike, so the spread of the onsets is unsure, and the birefringence may owe something to that order.", "HSE06 can hold up moments and open a false gap in a compound of a 4d or 5d metal that is really a metal, as many ruthenates and molybdates are.", "The remaining notes are on the crystal's structure and ground state.", "The crystal's relaxation moved far from the starting structure.", "In its magnetic order, a distortion shifts atoms by up to 0.02 Å, which is averaged out in the structure that is given.", "Without a U, the gap in r²SCAN of a compound with moments on an open d shell can be several times too narrow."]}, "run_times": {"this_property": ["HSE06 single point with band energies (36 atoms, 15 k-points, bands at 6 k-points, spin-polarised): 16 min on 32 vCPUs (Intel Xeon).", "r²SCAN single point with independent-particle optics, 2 runs (36 atoms, 64 k-points, spin-polarised): 87 s (1 k-point for the optics, 116 empty bands) and 71 min (190 empty bands, k·p interpolation between the k-points) on 16 vCPUs (Intel Xeon).", "Together these used 28 vCPU-hours."]}}